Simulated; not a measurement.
{"formula": "ZnF2", "space_group": "Pa-3", "property": "Bader charges", "method": {"name": "r²SCAN, with Bader's analysis of the density", "program": "our DFT code", "known_error": "In our tests on over 100 crystals, our DFT code's and VASP's mean charges of an element differed by 0.01 e in the median, and by about 0.3 e at most, in perchlorates, where our DFT code's match a calculation with all the electrons."}, "notes": ["A Bader charge is not an oxidation state: in a salt it's usually smaller, and in an alloy it also counts how the atoms share the space.", "Our own script averages the atoms' charges, and gives any maximum of the density on a bond between two like atoms of a non-metal or metalloid to those atoms.", "The remaining notes are on the crystal's structure and ground state.", "The gap of a halide in r²SCAN is typically 25 to 35% too narrow, by our tests."], "caution": "The crystal's structure or ground state is in some doubt; see the notes after the results.", "structure": {"cell": {"a": 5.016}, "sites": [["Zn", "4a", 0, 0, 0], ["F", "8c", 0.3419, 0.3419, 0.3419]], "relaxed_in": "r²SCAN", "starting_structure": "a calculated one from the Alexandria database"}, "values": {"mean_charges_e": {"Zn": 1.53, "F": -0.77}, "mean_basin_volumes_Å3": {"Zn": 8.6, "F": 11.5}}, "ground_state": {"method": "r²SCAN", "program": "our DFT code", "energy_above_hull_meV_per_atom": 33, "magnetic_order": "none"}, "notes_on_the_results": {"notes": ["The remaining notes are on the crystal's structure and ground state.", "The crystal lies 33 meV per atom above another structure of this formula, a measured one (COD 2103615) in space group P4_2/mnm."]}, "run_times": {"this_property": ["Our DFT code, r²SCAN single point with Bader charges (12 atoms, 432 k-points): 10 s on 4 vCPUs (Intel Xeon)."]}}